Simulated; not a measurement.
{"formula": "Nb2Te9", "space_group": "P-1", "property": "spin–orbit splittings at the band edges", "method": {"name": "r²SCAN with spin–orbit coupling", "program": "dft", "known_error": "In our tests on 11 semiconductors with no atom heavier than tellurium, r²SCAN's split-off energies were typically 5% under the measured ones (in Carrier and Wei, arXiv:cond-mat/0403409), while its gaps are usually too narrow, and its spin splittings have had only one test against measurement (Sakano et al., arXiv:1205.3005)."}, "notes": ["The bands, and so the gap, were made self-consistent with spin–orbit coupling, with no atom moved.", "The crystal has an inversion, which with time reversal keeps every level twofold, so no band's spins are split.", "Coordinates of k are in the reciprocal axes of the conventional cell.", "The remaining notes are on the crystal's structure and ground state.", "Without spin–orbit coupling, a narrow gap in r²SCAN+rVV10 of a compound of Sb, Te, Hg or Tl can be too wide as well as too narrow."], "structure": {"cell": {"a": 9.001, "b": 8.99, "c": 9.113, "alpha": 99.9, "beta": 94.48, "gamma": 92.22}, "sites": [["Nb", "2i", 0.0796, 0.1341, 0.1021], ["Nb", "2i", 0.4158, 0.4022, 0.3665], ["Te", "2i", 0.0616, 0.5932, 0.7794], ["Te", "2i", 0.076, 0.8349, 0.1736], ["Te", "2i", 0.1202, 0.2803, 0.4201], ["Te", "2i", 0.1773, 0.0157, 0.815], ["Te", "2i", 0.2347, 0.4225, 0.0908], ["Te", "2i", 0.3058, 0.6798, 0.5111], ["Te", "2i", 0.3909, 0.0866, 0.203], ["Te", "2i", 0.4565, 0.3074, 0.6518], ["Te", "2i", 0.4606, 0.6914, 0.9144]], "relaxed_in": "r²SCAN+rVV10", "starting_structure": "a guess, made by putting other elements into another crystal's structure, and relaxing or resizing it with learned potentials"}, "values": {"r²SCAN_gap_without_the_coupling_eV": 0.55, "r²SCAN_gap_with_the_coupling_eV": 0.53, "valence_top_at": "zone-boundary point k = (0, 0.5, −0.5)", "conduction_bottom_at": "near k = (0.37, 0.33, 0.33)", "valence_spin_splitting_meV": 0, "valence_spin_splitting_coefficient_α_eV_Å": 0, "conduction_spin_splitting_meV": 0, "conduction_spin_splitting_coefficient_α_eV_Å": 0}, "ground_state": {"method": "r²SCAN+rVV10", "program": "dft", "energy_above_hull_meV_per_atom": 19, "magnetic_order": "none"}, "notes_on_the_results": {"notes": ["Without the coupling, neither edge is a threefold level that lies clear of the other bands, so no split-off energy is given."]}, "run_times": {"this_property": ["r²SCAN single point (22 atoms, 16 k-points): 41 s on 4 vCPUs (AMD EPYC).", "r²SCAN single point (22 atoms, 60 k-points): 23 s on 16 vCPUs (AMD EPYC).", "r²SCAN single point with band energies, 3 runs (22 atoms, 36 k-points): from 31 s (bands at 45 k-points) to 73 s (bands at 132 k-points) on 16 vCPUs (AMD EPYC), summing to 2.3 min.", "r²SCAN+SOC single point with band energies (22 atoms, 3×3×3 k-mesh, with a search for the band edges over many further k-points): 76 s on 16 vCPUs (AMD EPYC).", "Together these used 66 vCPU-minutes."]}}